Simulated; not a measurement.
{"formula": "CsFeF3", "space_group": "C2/c", "property": "magnetic ground state among collinear orders", "method": {"name": "r²SCAN+U (U = 2.5 eV on Fe)", "program": "dft", "known_error": "On oxides and halides with a U in our tests, it told rightly whether a magnet has a net moment or is an antiferromagnet in 158 of 184, missed measured ordered moments by 0.3 μB on average, and gave an order to 10 of 11 that really have none. Its competing phases and elements may have used one too. Put on one zero, their energies agreed within 0.13 meV per atom in nine of ten, but about one magnetic run in fifty ended in another state."}, "notes": ["The moments are spins alone, and a site's is that within a sphere whose radius is about 0.4 of its atom's shortest bond.", "A label such as Fe1 counts that element's sites, in the structure's order.", "In our tests on five chlorides and bromides, the gap in r²SCAN with a U was up to 1.5 eV too narrow. We have tested no fluoride, whose gap may be several eV too narrow.", "With a U, an order of the d orbitals can distort a crystal far more than it really does."], "caution": "Some of these results are doubtful; see the notes after them.", "values": {"magnetic_order": "ferrimagnetic", "kind_of_order_is_decided_in_this_method": true, "net_moment_μB_per_formula_unit": 1.33, "magnetisation_T": 0.19, "site_moments_μB": {"Fe1": -3.46, "Fe2": 3.43, "F1": 0.05, "F3": 0.06}, "list_of_orders": [{"order": "the ground state's order (spins opposed in none of the Fe2–Fe2 pairs at 2.91 Å, all of the Fe1–Fe2 pairs at 4.20 Å, all at 4.28 Å and all at 6.24 Å)", "energy_meV_per_magnetic_atom": -17.9}, {"order": "spins opposed in all of the Fe2–Fe2 pairs at 2.91 Å, all of the Fe1–Fe2 pairs at 4.20 Å, all at 4.28 Å and none at 6.24 Å", "energy_meV_per_magnetic_atom": -16.7}, {"order": "spins opposed in none of the Fe2–Fe2 pairs at 2.91 Å, all of the Fe1–Fe2 pairs at 4.20 Å, none at 4.28 Å and all at 6.24 Å", "energy_meV_per_magnetic_atom": -13.0}, {"order": "parallel spins", "energy_meV_per_magnetic_atom": 0}]}, "measured": ["The measured magnetic order is ferrimagnetic, at 4.2 K, from the magnetisation, on a single crystal (McGuire et al., Journal of Applied Physics, 1970).", "A real order can be non-collinear, or repeat over a longer distance than any of the few arrangements that are calculated.", "Measured on CsFeF3 (6H, P63/mmc): saturation moment per atom 0.262 μB.", "Measured on CsFeF3 (6H hexagonal perovskite, P63/mmc): saturation moment per atom 0.262 μB (4.2 K).", "Measured on CsFeF3 (6H, P63/mmc): saturation moment per atom 0.28 μB."], "structure": {"cell": {"a": 6.135, "b": 10.73, "c": 14.889, "beta": 90.57}, "sites": [["Cs", "4e", 0, 0.0062, 0.25], ["Cs", "8f", 0.0036, 0.3315, 0.5962], ["Fe", "4a", 0, 0, 0], ["Fe", "8f", 0.0025, 0.3375, 0.1522], ["F", "4e", 0, 0.4827, 0.25], ["F", "8f", 0.0031, 0.1682, 0.0777], ["F", "8f", 0.2144, 0.2673, 0.2443], ["F", "8f", 0.2371, 0.0791, 0.9249], ["F", "8f", 0.2391, 0.4151, 0.419]], "relaxed_in": "r²SCAN+U (U = 2.5 eV on Fe)", "starting_structure": "a measured one from the Crystallography Open Database"}, "ground_state": {"method": "r²SCAN+U", "program": "dft", "energy_above_hull_meV_per_atom": 0}, "notes_on_the_results": {"notes": ["By their coarse meshes of k-points, the list's energies can be several meV off.", "The crystal's relaxation began in space group P6_3/mmc with 30 atoms in the primitive cell, and didn't keep that symmetry.", "Spins are parallel out to 2.91 Å, and opposed in all of the Fe1–Fe2 pairs at 4.19 Å and in all at 4.27 Å. The pairs that F bridges at over 140° are Fe–F–Fe at 4.19 Å (178 to 179°) and 4.27 Å (179°), all opposed.", "This is the lowest state found from 20 collinear starts. The list's distances and energies, per Fe, are from rougher runs with fewer k-points, on the structure relaxed from parallel spins. With the two compared states relaxed and with the full k-points, this state lies 18.1 meV per Fe below parallel spins. The list leaves out further states, from −12.9 up.", "The electrons with a U may settle in several states, and this is the lowest that a search found in this cell. The orbitals with a U have less symmetry than the starting structure, and the atoms were free to follow. A run that starts from free atoms' orbitals, with high parallel spins, ends instead in another insulating state. That lies 11 meV per atom above the lowest state that a search of the orbitals finds, with both on a starting guess that a learned potential had relaxed and DFT hadn't."]}}